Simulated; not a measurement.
{"formula": "YIr2Al10", "space_group": "Cmcm", "property": "Mössbauer parameters", "of": {"nucleus": "193Ir"}, "method": {"name": "r²SCAN", "program": "dft", "known_error": "These runs use's own PAW data, which differ from the ground state's."}, "notes": ["Spin–orbit coupling is left out, which can move the gradients at and beside Ir. In our tests it moved some heavy elements' by next to nothing, and Bi's in Bi₂Se₃ by over half.", "Where the asymmetry is near 1, the signs and Vzz's axis say little."], "values": {"sites": {"Ir": {"isomer_shift_mm_per_s": 0.18, "quadrupole_splitting_mm_per_s": 0.57, "Vzz_1e21_V_per_m2": 3.28, "asymmetry": 0.87, "Vzz_axis": "at 17° to its shortest bond (to Al)"}}}, "structure": {"cell": {"a": 9.001, "b": 10.205, "c": 9.082}, "sites": [["Y", "4c", 0, 0.1278, 0.25], ["Ir", "8d", 0.25, 0.25, 0], ["Al", "8e", 0.219, 0, 0], ["Al", "8f", 0, 0.1562, 0.6034], ["Al", "8f", 0, 0.3799, 0.0548], ["Al", "8g", 0.1467, 0.6278, 0.25], ["Al", "8g", 0.2276, 0.3688, 0.25]], "relaxed_in": "r²SCAN", "starting_structure": "a guess, made by putting other elements into another crystal's structure, and relaxing or resizing it with learned potentials"}, "ground_state": {"method": "r²SCAN", "program": "dft", "energy_above_hull_meV_per_atom": 4, "magnetic_order": "none"}, "notes_on_the_results": {"notes": ["The parameters are for atoms at rest. Velocities are for the γ ray of 73 keV. The splitting has the sign of eQVzz, for the ground level's tabulated quadrupole moment Q of +751 mb (Stone, IAEA, INDC(NDS)-0833, 2021).", "At Ir, a coarser mesh of k-points changes the quadrupole splitting by 0.04 mm/s.", "By Löwdin's projections in the DFT code, Ir's d orbitals hold 8.18 electrons, and dxy + dx²−y² − (dxz + dyz)/2 − dz² is −0.01, with z along the axis of Vzz. These counts move charge from anions to cations, so they compare only between sites with like neighbours, and to about 0.03 electron. A positive imbalance makes Vzz more positive, but uneven p orbitals, which aren't counted, often outweigh it.", "The isomer shift is against Ir metal, from the density at the nucleus by a straight line that is fitted to the measured shifts of 7 sites. So few sites make the known error itself unsure, and five of them are complex ions, which we calculated in salts of our own choice."]}, "run_times": {"this_property": ["r²SCAN single point with electric field gradients (26 atoms, 256 k-points): 84 s on 4 vCPUs (Intel Xeon).", "r²SCAN single point with electric field gradients on a coarser k-mesh as a check (26 atoms, 128 k-points): 44 s on 4 vCPUs (Intel Xeon).", "r²SCAN single point (26 atoms, 240 k-points): 18 s on 16 vCPUs (AMD EPYC).", "Together these used 13 vCPU-minutes."]}}